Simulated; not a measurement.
{"formula": "TiFeRhAl", "space_group": "F-43m", "property": "second-order optical susceptibility", "method": {"name": "r²SCAN perturbation theory to third order, for the electrons at low frequency with the ions held", "program": "The DFT code, with our own scripts for the figures over directions", "known_error": "The error of these figures isn't known, since our tests against measurement counted no such run."}, "notes": ["The response has local fields but no excitons, and keeps r²SCAN's own gap, which is about 0.4 eV on its k-mesh, though a mesh can miss the band edges.", "A direction in square brackets is a lattice vector's.", "The remaining notes are on the crystal's structure and ground state.", "In an intermetallic compound, boride, carbide or silicide of a transition metal, the gap in r²SCAN can be too wide as well as too narrow."], "caution": "Some of these results are doubtful; see the notes after them.", "values": {"powder_d_pm_per_V": null, "largest_d_with_pump_and_harmonic_polarised_alike_pm_per_V": null}, "structure": {"cell": {"a": 5.924}, "sites": [["Ti", "4a", 0, 0, 0], ["Fe", "4c", 0.25, 0.25, 0.25], ["Rh", "4d", 0.75, 0.75, 0.75], ["Al", "4b", 0.5, 0.5, 0.5]], "relaxed_in": "r²SCAN", "starting_structure": "a calculated one from the Open Quantum Materials Database"}, "ground_state": {"method": "r²SCAN", "program": "dft", "energy_above_hull_meV_per_atom": 0, "magnetic_order": "none"}, "notes_on_the_results": {"notes": ["This run failed a check, so its figures are only in these notes, as calculated, and aren't given as values. In r²SCAN the least direct gap is only 0.40 eV, under our limit of 0.7 eV, below which a response of third order depends strongly on the gap, and may not be converged.", "d = χ⁽²⁾/2 in pm/V, with x, y and z along a, b and c: d₁₄ = −121, and symmetry gives the rest.", "Kurtz and Perry's root mean square over orientations, as for a powder, is 102 pm/V. With the pump and its harmonic polarised alike, d reaches 139 pm/V, along [111].", "The electrons' refractive index at low frequency is 5.985. Miller's ratio, the powder's d over the cube of the mean susceptibility of 34.8, is 0.002 pm/V. The run bounds its own numerical error at 0.40 pm/V in an entry of d."]}, "run_times": {"this_property": ["r²SCAN DFPT Raman tensors and χ⁽²⁾ with their ground state (4 atoms, 6×6×6 k-mesh, 16×16×16 k-mesh for the density and further k-points of its own for the field's response): 1.8 min on 16 vCPUs (AMD EPYC)."]}}